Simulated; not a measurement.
{"material": "amorphous Si₅₆H₄₄ at 2.072 g/cm³", "family": "covalent amorphous films", "design": {"base": "Si", "second": "H", "second_percent": 44, "third": null, "third_percent": 0, "fourth": null, "fourth_percent": 0, "packing": 100}, "nominal_atomic_percent": {"H": 44.0, "Si": 56.0}, "method": "One cell of this glass, which learned potentials quenched from the melt and DFT then relaxed. One cell's values scatter about the glass's. Springs hindered gas molecules from forming while it was hot, and where there is Si they also hinder any O from bonding to C or H. The density is an input. So fast a quench leaves far more dangling bonds than a real film has, and the composition may really crystallise or unmix. VASP then calculated the cells in r²SCAN+rVV10 at one k-point, without spin. A cell counts as relaxed if no force is over 0.15 eV/Å. A learned potential proposes how the ions follow a strain or a field, and directions in which it slides are pinned. That can leave one cell's modulus a fifth too high. The moduli are Voigt's averages, an upper bound. Neighbours are counted within 0.4 Å of the sum of their covalent radii but not across four-membered rings, and their means are over the atoms other than hydrogen. The mean bond length averages each kind of bond's median, and leaves out bonds to hydrogen. The formation energy is from the elements' crystals and molecules, whose runs had their own cutoff and k-meshes, with no correction. The electrons' responses are plain r²SCAN's. The spectrum is of independent electrons on a finer mesh, with the empty bands raised by HSE06's shift. The index is at 633 nm, from ε∞ in a finite field, with that spectrum's dispersion. A defect's absorption can pull a cell's index below √ε∞.", "check_against_measurements": {"summary": "Against measurements on deposited films, at their measured densities, this method's mean error, and its root-mean-square error in a change, were: Young's modulus 15% high and 31% (9 cases, and 4 with no value); index 31% high and 76% (10 cases, and 7 with no value); dielectric constant κ 4% low and 23% (13 cases, and 1 with no value). Over amorphous materials of all sorts, they were 1% high and 2% for 50 bond lengths, and 1% high and 13% for 53 coordination numbers. The index did no better than predicting no change. No formation energy or thermal conductivity was compared.", "properties": {"Young's modulus": {"bar": "missed, with an error in a change of 31%, against a bar of 22% and 143% for predicting no change", "least_change_taken_as_resolved": "37%"}, "dielectric constant κ": {"bar": "missed, with an error in a change of 23%, against a bar of 15% and 40% for predicting no change", "least_change_taken_as_resolved": "27%"}, "mean bond length": {"bar": "missed, with an error in a change of 2.7% among films, against a bar of 2% and 22% for predicting no change", "least_change_taken_as_resolved": "4%"}, "mean coordination number": {"bar": "missed, with an error in a change of 13% (15% among films), against a bar of 10% and 69% for predicting no change", "least_change_taken_as_resolved": "17%"}}, "failed": {"refractive index": "an error in a change of 76%, against a bar of 3.5% and 18% for predicting no change"}}, "atoms_in_the_cell": {"H": 64, "Si": 81}, "density_g_per_cm3": 2.072, "youngs_modulus_gpa": 77.456, "mean_coordination": 4.025, "mean_bond_length_angstrom": 2.313, "formation_energy_ev_per_atom": 0.202, "pressure_gpa": 5.977, "bulk_modulus_gpa": 64.006, "shear_modulus_gpa": 29.829, "failures": [], "structure_from_the_learned_potential": {"cubic_cell_side_angstrom": 12.331, "positions_angstrom": {"H": [[3.135, 7.96, 0.102], [12.139, 5.754, 8.514], [11.465, 9.463, 9.42], [9.155, 5.285, 5.586], [9.22, 3.376, 0.92], [6.952, 2.394, 0.784], [1.758, 9.248, 5.69], [3.365, 4.723, 0.913], [0.88, 0.415, 10.295], [5.834, 6.986, 3.656], [4.636, 8.621, 3.088], [10.004, 3.278, 7.26], [0.161, 10.136, 4.262], [2.293, 11.668, 11.388], [6.457, 8.932, 4.64], [11.557, 7.685, 7.767], [4.053, 3.046, 11.607], [4.087, 11.934, 0.865], [5.585, 3.073, 7.838], [1.324, 7.052, 6.493], [9.996, 4.926, 2.809], [4.319, 1.935, 6.339], [0.18, 7.486, 9.676], [3.11, 10.212, 9.741], [5.808, 0.004, 2.629], [2.795, 7.77, 2.942], [4.339, 6.795, 1.768], [5.132, 1.698, 0.746], [3.97, 0.889, 11.185], [7.611, 3.851, 6.745], [8.118, 6.022, 3.593], [10.053, 5.925, 7.152], [4.882, 5.003, 10.643], [11.152, 4.165, 6.283], [2.067, 6.469, 8.576], [4.711, 8.668, 11.435], [5.581, 4.371, 0.522], [10.628, 7.226, 4.105], [1.175, 9.556, 11.159], [4.533, 10.714, 11.341], [8.275, 5.25, 1.562], [11.469, 4.198, 12.319], [7.791, 3.77, 4.399], [6.714, 0.463, 0.898], [10.155, 3.266, 11.119], [6.391, 5.643, 1.78], [6.54, 9.891, 10.323], [5.398, 6.487, 11.951], [0.333, 1.941, 7.641], [11.778, 6.219, 5.371], [0.124, 10.185, 6.704], [10.049, 2.812, 5.274], [4.894, 9.887, 1.098], [11.314, 1.693, 10.268], [9.034, 8.31, 2.84], [11.893, 8.432, 5.607], [3.14, 5.766, 11.575], [2.918, 9.861, 0.484], [3.474, 7.725, 6.396], [1.669, 4.21, 11.932], [10.031, 6.813, 1.421], [2.76, 0.014, 9.718], [3.542, 10.426, 2.415], [7.55, 3.935, 2.356]], "Si": [[12.023, 4.483, 9.27], [9.067, 8.945, 6.348], [1.449, 3.516, 10.637], [0.726, 5.514, 2.192], [12.202, 8.615, 1.775], [7.447, 2.376, 6.687], [3.228, 1.137, 3.367], [9.372, 0.445, 11.517], [3.725, 10.915, 5.697], [3.447, 0.76, 8.652], [11.356, 5.355, 11.389], [5.286, 6.067, 2.64], [10.676, 12.314, 5.671], [4.212, 4.331, 3.67], [6.184, 6.075, 6.027], [12.288, 0.914, 4.31], [0.66, 11.086, 7.759], [1.645, 7.532, 9.531], [9.185, 5.984, 11.047], [3.983, 5.019, 5.87], [10.137, 7.33, 7.598], [11.305, 4.281, 3.052], [5.618, 9.352, 2.275], [2.301, 0.12, 6.743], [2.98, 11.189, 3.542], [6.481, 5.672, 8.305], [10.855, 12.062, 7.921], [6.888, 8.254, 5.893], [11.135, 2.002, 2.589], [7.191, 2.961, 10.666], [9.068, 7.736, 9.627], [4.659, 4.237, 7.977], [9.942, 10.297, 4.664], [8.656, 11.27, 2.988], [3.039, 2.992, 9.086], [11.953, 4.759, 5.202], [5.26, 3.878, 11.506], [8.566, 10.247, 0.917], [0.044, 10.976, 1.174], [2.221, 9.599, 8.728], [2.17, 1.913, 1.477], [5.24, 2.29, 3.466], [7.36, 1.551, 8.85], [7.347, 11.919, 12.233], [0.695, 11.24, 3.433], [9.1, 2.669, 11.96], [8.19, 4.619, 9.473], [5.591, 1.646, 5.612], [5.863, 9.061, 7.774], [3.924, 0.971, 0.327], [3.699, 9.049, 7.042], [9.604, 1.113, 9.287], [6.419, 11.207, 3.391], [5.898, 11.704, 5.561], [8.681, 6.491, 0.903], [0.093, 1.082, 0.91], [9.093, 10.562, 8.058], [7.193, 2.515, 2.234], [7.286, 8.323, 0.968], [1.362, 7.509, 3.233], [0.965, 8.026, 5.443], [0.282, 6.8, 0.327], [6.857, 11.085, 7.559], [1.769, 4.135, 5.797], [1.905, 1.839, 5.172], [10.13, 9.718, 10.03], [1.793, 10.499, 12.125], [10.014, 3.364, 8.738], [9.134, 1.643, 5.273], [1.136, 3.202, 7.795], [10.438, 8.456, 3.305], [6.742, 7.685, 9.373], [5.635, 0.089, 8.931], [10.471, 10.804, 12.079], [5.829, 11.119, 10.77], [2.344, 7.001, 11.659], [2.562, 4.143, 2.018], [0.267, 1.564, 11.001], [8.959, 1.24, 2.995], [5.897, 7.802, 11.506], [7.915, 5.184, 4.797]]}}, "structure_relaxed_by_dft": {"cubic_cell_side_angstrom": 12.331, "positions_angstrom": {"H": [[3.105, 8.079, 0.213], [12.038, 5.79, 8.455], [11.43, 9.458, 9.355], [9.077, 5.38, 5.556], [9.21, 3.397, 0.9], [6.954, 2.318, 0.774], [1.762, 9.264, 5.693], [3.274, 4.699, 0.919], [0.887, 0.458, 10.335], [5.552, 6.986, 3.768], [4.625, 8.619, 2.917], [9.93, 3.293, 7.223], [0.166, 10.202, 4.324], [2.321, 11.718, 11.402], [6.426, 8.918, 4.619], [11.573, 7.648, 7.747], [4.045, 3.101, 11.641], [4.15, 11.934, 0.88], [5.611, 2.947, 7.969], [1.357, 7.037, 6.489], [9.936, 4.977, 2.899], [4.332, 1.867, 6.352], [0.168, 7.498, 9.755], [3.126, 10.252, 9.657], [5.827, 12.327, 2.651], [2.809, 7.767, 2.948], [4.259, 6.726, 1.711], [5.086, 1.787, 0.804], [4.051, 0.907, 11.188], [7.597, 3.835, 6.735], [8.028, 6.03, 3.502], [9.984, 5.917, 7.132], [4.911, 5.027, 10.649], [11.16, 4.147, 6.369], [2.049, 6.433, 8.688], [4.69, 8.569, 11.407], [5.608, 4.405, 0.59], [10.592, 7.17, 4.117], [1.303, 9.552, 11.193], [4.566, 10.669, 11.306], [8.152, 5.213, 1.455], [11.502, 4.154, 12.313], [7.819, 3.756, 4.374], [6.663, 0.412, 0.871], [10.172, 3.272, 11.099], [6.414, 5.748, 1.91], [6.601, 9.877, 10.269], [5.56, 6.437, 11.977], [0.366, 1.98, 7.818], [11.768, 6.239, 5.484], [0.053, 10.201, 6.673], [10.073, 2.811, 5.261], [4.992, 10.002, 1.013], [11.339, 1.795, 10.213], [9.049, 8.322, 2.81], [11.888, 8.395, 5.618], [3.244, 5.861, 11.671], [2.996, 9.979, 0.547], [3.509, 7.718, 6.331], [1.657, 4.435, 11.727], [10.012, 6.716, 1.424], [2.758, 12.311, 9.779], [3.596, 10.432, 2.453], [7.513, 3.921, 2.324]], "Si": [[11.926, 4.537, 9.233], [9.064, 8.954, 6.325], [1.446, 3.489, 10.601], [0.714, 5.5, 2.253], [12.202, 8.616, 1.754], [7.45, 2.359, 6.687], [3.217, 1.127, 3.363], [9.383, 0.448, 11.479], [3.754, 10.916, 5.709], [3.42, 0.726, 8.689], [11.402, 5.338, 11.409], [5.196, 6.079, 2.653], [10.699, 12.304, 5.639], [4.206, 4.254, 3.618], [6.166, 6.066, 6.0], [12.293, 0.943, 4.284], [0.631, 11.075, 7.737], [1.645, 7.547, 9.608], [9.225, 5.971, 11.006], [4.035, 4.894, 5.843], [10.139, 7.323, 7.559], [11.252, 4.335, 3.133], [5.654, 9.374, 2.189], [2.3, 0.11, 6.755], [2.986, 11.175, 3.568], [6.471, 5.632, 8.29], [10.838, 12.079, 7.89], [6.887, 8.248, 5.866], [11.121, 2.078, 2.595], [7.169, 2.954, 10.705], [9.076, 7.726, 9.595], [4.708, 4.144, 7.984], [9.988, 10.272, 4.628], [8.703, 11.27, 2.961], [3.098, 2.966, 9.139], [11.927, 4.781, 5.28], [5.265, 3.925, 11.563], [8.622, 10.258, 0.882], [0.051, 10.968, 1.174], [2.205, 9.58, 8.708], [2.14, 1.858, 1.452], [5.256, 2.233, 3.451], [7.325, 1.563, 8.873], [7.359, 11.913, 12.209], [0.712, 11.252, 3.427], [9.121, 2.666, 11.946], [8.17, 4.601, 9.489], [5.604, 1.614, 5.61], [5.855, 9.032, 7.757], [3.956, 0.966, 0.333], [3.69, 9.026, 7.025], [9.586, 1.137, 9.256], [6.459, 11.183, 3.377], [5.935, 11.676, 5.542], [8.662, 6.457, 0.858], [0.02, 1.085, 0.931], [9.07, 10.586, 8.03], [7.193, 2.487, 2.216], [7.337, 8.342, 0.915], [1.369, 7.517, 3.24], [0.979, 8.032, 5.456], [0.328, 6.768, 0.363], [6.834, 11.058, 7.551], [1.751, 4.148, 5.864], [1.902, 1.837, 5.188], [10.094, 9.719, 9.977], [1.842, 10.544, 12.163], [9.974, 3.373, 8.702], [9.154, 1.638, 5.286], [1.162, 3.249, 7.913], [10.458, 8.405, 3.3], [6.743, 7.658, 9.344], [5.622, 0.084, 8.914], [10.518, 10.809, 12.009], [5.861, 11.085, 10.734], [2.401, 7.072, 11.742], [2.501, 4.074, 2.027], [0.224, 1.585, 11.038], [8.971, 1.251, 2.999], [5.935, 7.78, 11.485], [7.87, 5.19, 4.718]]}}, "run_times": ["melt and quenches on learned NEPs in LAMMPS, and an anneal on PET-MAD-S 1.6, 6 runs (145 to 146 atoms): 4,647 to 8,149 s each on 4 vCPUs (AMD EPYC, Intel Xeon).", "r²SCAN+rVV10 relaxation in VASP, 6 runs (145 to 146 atoms): 324 to 763 s each on 16 vCPUs (AMD EPYC).", "r²SCAN response to a field in VASP, 4 runs (145 to 146 atoms): 741 to 1,362 s each on 16 vCPUs (AMD EPYC, Intel Xeon).", "r²SCAN+rVV10 force constants in VASP, 4 runs (145 to 146 atoms): 307 to 557 s each on 16 vCPUs (AMD EPYC, Intel Xeon).", "r²SCAN+rVV10 elastic constants in VASP, 6 runs (145 to 146 atoms): 432 to 845 s each on 16 vCPUs (AMD EPYC, Intel Xeon).", "HSE06 levels in VASP, 4 runs (145 to 146 atoms): 42 to 91 s each on 16 vCPUs (AMD EPYC, Intel Xeon).", "r²SCAN optical spectrum in VASP, 4 runs (145 to 146 atoms): 216 to 290 s each on 16 vCPUs (AMD EPYC, Intel Xeon)."]}